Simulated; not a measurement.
{"formula": "FeTi5(PO4)6", "space_group": "P1", "property": "band gap", "method": {"name": "HSE06, without phonons or spin–orbit coupling", "program": "dft", "known_error": "In our tests on 44 magnetic insulators of 3d metals, HSE06 missed the measured gap, mostly an edge of absorption, by 0.7 eV on average, and was usually too wide."}, "notes": ["Whether the gap is direct is judged in the zone of the magnetic cell, which is twice as large as the crystal's primitive cell and folds its bands.", "HSE06 can hold up moments and open a false gap in a compound that is really a metal, as many with one d electron or a mixed valence are.", "The remaining notes are on the crystal's structure and ground state.", "r²SCAN+U can choose the wrong magnetic order, or give one to a crystal that really has none.", "With a U, an order of the d orbitals can distort a crystal far more than it really does."], "caution": "The crystal's structure or ground state is in some doubt; see the notes after the results.", "structure": {"cell": {"a": 8.395, "b": 8.453, "c": 8.456, "alpha": 61.64, "beta": 61.94, "gamma": 62.02}, "sites": [["Fe", "1a", 0, 0, 0], ["Ti", "1a", 0.142, 0.1471, 0.1423], ["Ti", "1a", 0.2863, 0.2923, 0.286], ["Ti", "1a", 0.4997, 0.5022, 0.4996], ["Ti", "1a", 0.6452, 0.6496, 0.644], ["Ti", "1a", 0.79, 0.7949, 0.7888], ["P", "1a", 0.0995, 0.6917, 0.3959], ["P", "1a", 0.1944, 0.6043, 0.8933], ["P", "1a", 0.3955, 0.1023, 0.6894], ["P", "1a", 0.5987, 0.8987, 0.191], ["P", "1a", 0.69, 0.4014, 0.1001], ["P", "1a", 0.895, 0.1972, 0.5988], ["O", "1a", 0.032, 0.6619, 0.8203], ["O", "1a", 0.049, 0.2025, 0.4003], ["O", "1a", 0.1039, 0.8852, 0.2426], ["O", "1a", 0.1298, 0.5394, 0.3291], ["O", "1a", 0.1744, 0.7504, 0.9582], ["O", "1a", 0.1951, 0.407, 0.049], ["O", "1a", 0.2444, 0.0998, 0.8847], ["O", "1a", 0.2554, 0.6276, 0.4796], ["O", "1a", 0.3287, 0.1349, 0.5354], ["O", "1a", 0.3921, 0.5738, 0.7357], ["O", "1a", 0.3993, 0.0534, 0.193], ["O", "1a", 0.4767, 0.2592, 0.6283], ["O", "1a", 0.539, 0.3309, 0.1306], ["O", "1a", 0.5529, 0.9057, 0.7124], ["O", "1a", 0.5681, 0.7408, 0.3872], ["O", "1a", 0.6258, 0.4817, 0.2567], ["O", "1a", 0.6557, 0.8284, 0.0285], ["O", "1a", 0.7149, 0.5572, 0.9032], ["O", "1a", 0.7375, 0.3943, 0.5686], ["O", "1a", 0.7456, 0.9657, 0.1699], ["O", "1a", 0.8225, 0.0357, 0.6529], ["O", "1a", 0.887, 0.2509, 0.1031], ["O", "1a", 0.9014, 0.7162, 0.5519], ["O", "1a", 0.9604, 0.173, 0.7473]], "relaxed_in": "r²SCAN+U (U = 2.5 eV on Fe and 1.4 eV on Ti)", "starting_structure": "a calculated one from the Alexandria database"}, "values": {"band_gap_eV": 1.32, "gap_type": "direct", "least_direct_gap_eV": 1.32, "sizes_of_the_largest_moments_within_atomic_spheres_μB": {"Fe": 3.45, "Ti": 1.25}}, "ground_state": {"method": "r²SCAN+U", "program": "dft", "energy_above_hull_meV_per_atom": 54, "band_gap_eV": 0.86, "magnetic_order": "antiferromagnetic"}, "notes_on_the_results": {"notes": ["The remaining notes are on the crystal's structure and ground state.", "The crystal's structure is within 0.1 Å of space group R3.", "The crystal's relaxation began in space group R3 with 36 atoms in the primitive cell, and didn't keep that symmetry."]}, "run_times": {"this_property": ["HSE06 single point with band energies, 2 runs (72 atoms, 8 k-points, bands at 6 k-points, spin-polarised): 5.5 to 5.6 min each on 32 vCPUs (AMD EPYC).", "PBEsol+U single point, 2 runs (72 atoms, 4 k-points, spin-polarised): 15 to 26 s each on 16 vCPUs (AMD EPYC).", "PBEsol+U search for the lowest filling of the orbitals (72 atoms, 4 k-points, spin-polarised, light settings): 3.8 min on 16 vCPUs (AMD EPYC).", "Together these used 7.1 vCPU-hours."]}}